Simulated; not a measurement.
{"formula": "InTe2Se", "space_group": "P2_1/m", "property": "Seebeck coefficient against doping and temperature", "of": {"carriers": "electrons"}, "method": {"name": "Boltzmann equation at a constant relaxation time, on HSE06's bands with spin–orbit coupling, as our own script fitted them to its levels and r²SCAN's", "program": "The DFT code and BoltzTraP2 26.3.1", "known_error": "In our tests on five undoped semimetals at 300 K, it had the wrong sign in two, and missed the measured coefficients by 8 to 79 μV/K, while it gave another, Fe₂VAl, a false gap of about 1 eV. In later tests with the DFT code on ScAs and WSi₂, whose bands overlap by over 1 eV, it had the right signs, and missed their small coefficients by up to 7 μV/K. Our only test on a doped crystal whose bands overlap by over 0.1 eV in r²SCAN was Cu₃SbSe₄, which is really a semiconductor, and there it missed measured coefficients by up to 370 μV/K."}, "notes": ["Each mass is that of one parabolic band with as many electrons and the same conductivity or Seebeck coefficient. Those are of the electrons alone, and count the undoped crystal's own among them. The Seebeck mass is null where no such band was found.", "While one sign of carrier conducts, the coefficient depends on how the relaxation time changes with energy, and not on its length. The second set of values has scattering in proportion to the density of states, which in doped crystals missed measurements by more, nearly always falling short, and sometimes had the wrong sign. Among undoped semimetals it had the measured sign in CoSi, NbP, NbAs, TaAs and ScAs, but on r²SCAN's bands not in Fe₂VAl.", "Doping only moves the Fermi level in the static crystal's bands, which is crude at 10²¹ per cm³. Phonon drag and polarons are left out, and whether the crystal can be so doped or so heated isn't calculated."], "caution": "Some of these results are doubtful; see the notes after them.", "values": {"seebeck_coefficient_microvolt_per_K": null}, "structure": {"cell": {"a": 4.406, "b": 4.289, "c": 12.587, "beta": 90.52}, "sites": [["In", "2e", 0.1025, 0.25, 0.117], ["Te", "2e", 0.2194, 0.25, 0.3411], ["Te", "2e", 0.2811, 0.25, 0.6391], ["Se", "2e", 0.2726, 0.25, 0.915]], "relaxed_in": "r²SCAN+rVV10", "starting_structure": "a calculated one from the Alexandria database"}, "ground_state": {"method": "r²SCAN+rVV10", "program": "dft", "energy_above_hull_meV_per_atom": 85, "magnetic_order": "none"}, "notes_on_the_results": {"notes": ["The interpolation misses further points by about 13 meV, which is more than our check allows. So the figures are only a guide, and aren't counted as this crystal's values.", "The bands are r²SCAN's, corrected by a fit to HSE06's own levels at 62 k-points. Near the edges the fit misses a point that is left out of it by about 26 meV, on average.", "The bands have an overlap of 2.66 eV, against an overlap of 2.41 eV in r²SCAN with spin–orbit coupling. A narrow gap or an overlap can change much with the method, and these results with it.", "Within 0.3 eV of their bottom, the conduction bands have minima at a point near k = (0, 0.43, 0) (2 valleys), at the zone-boundary point k = (0, 0.5, 0) (one valley, 0.02 eV higher), at the zone-boundary point k = (0, 0.5, 0.5) (one valley, 0.02 eV higher), at a point near k = (0.43, 0, 0.08) (2 valleys, 0.13 eV higher) and further off at other points. Here k is in the reciprocal axes of the conventional cell. Near the conduction band's bottom the fit misses one of HSE06's own levels by 33 meV, so a valley there may be only the fit's, and the electrons' masses and coefficients may be well off. Valleys with a barrier of under 15 meV between them count as one.", "BoltzTraP2 interpolated the bands from 831 k-points that symmetry leaves distinct, and misses further points in and around the overlap by about 13 meV.", "If the real crystal has a gap, even HSE06 may leave it too narrow or closed, since the structure was relaxed without one, which can move the bonds that set it.", "The undoped crystal's own electrons and holes change the coefficient by 10 μV/K or more up to 10²¹ per cm³ at 300 K, up to 10²¹ at 600 K and up to 10²¹ at 900 K, and the second set's often at heavier doping and lower temperature too. Those values, of which some even have their sign reversed, hang on the overlap, and on giving electrons and holes the same relaxation time.", "The undoped values hang on the overlap, and the coefficient above all on the assumption that electrons and holes have the same relaxation time.", "The values without an axis are for grains of all orientations side by side. In so low a symmetry the axes are the conductivity's principal ones, which are found anew at each doping and temperature. It can conduct under 5% as well along the third as it does at best, so the coefficient there is of little use, and a few carriers of the other sign can set it.", "No doping that was calculated gives the coefficient the carriers' own sign, so they have no power factor."]}, "run_times": {"this_property": ["r²SCAN single point (8 atoms, 36 k-points): 5 s on 4 vCPUs (AMD EPYC).", "r²SCAN single point (8 atoms, 378 k-points): 11 s on 16 vCPUs (AMD EPYC).", "r²SCAN single point with band energies (8 atoms, 196 k-points, bands at 270 k-points): 14 s on 16 vCPUs (AMD EPYC).", "r²SCAN+SOC single point with band energies, 15 runs (8 atoms, 240 k-points): from 23 s (bands at 8 k-points) to 48 s (bands at 90 k-points) on 16 vCPUs (AMD EPYC), summing to 9.3 min.", "Gaussian-process model of a hybrid's correction to the bands, 5 runs: 1 to 2 s each on 4 vCPUs (AMD EPYC), summing to 7 s.", "HSE06+SOC single point with band energies, 4 runs (8 atoms, 18 k-points, light settings): from 79 s (bands at 12 k-points) to 1.9 min (bands at 18 k-points) on 16 vCPUs (AMD EPYC), summing to 6.1 min.", "BoltzTraP2, band interpolation and Boltzmann transport (8 atoms, 14 bands, 831 irreducible k-points): 27 s on 4 vCPUs (AMD EPYC).", "BoltzTraP2, band interpolation and search for valleys (8 atoms, 14 bands, 831 irreducible k-points): 20 s on 4 vCPUs (AMD EPYC).", "Together these used 4.3 vCPU-hours."]}}